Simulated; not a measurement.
{"formula": "K2TbYSe4", "space_group": "P2/m", "property": "band gap", "method": {"name": "HSE06, without phonons or spin–orbit coupling", "program": "our DFT code", "known_error": "In our tests on six semiconductors with 4f electrons in the core, HSE06's gap was narrower than the measured one, mostly an edge of absorption, by 0.35 eV on average and by up to 0.6."}, "notes": ["Real 4f levels can lie within the gap, and absorb light below it.", "Coordinates of k are in the reciprocal axes of the conventional cell.", "The remaining notes are on the crystal's structure and ground state.", "Tb is calculated as trivalent, with its 4f electrons held in the core, so their moment and levels are left out. Its PAW file is pslibrary's, regenerated with an added f projector that was set by agreement with VASP."], "structure": {"cell": {"a": 7.244, "b": 4.18, "c": 7.932, "beta": 107.73}, "sites": [["K", "1a", 0, 0, 0], ["K", "1e", 0.5, 0.5, 0], ["Tb", "1f", 0, 0.5, 0.5], ["Y", "1g", 0.5, 0, 0.5], ["Se", "2m", 0.2367, 0, 0.7084], ["Se", "2n", 0.2643, 0.5, 0.2918]], "relaxed_in": "r²SCAN+rVV10", "starting_structure": "a calculated one from the Alexandria database"}, "values": {"band_gap_eV": 2.72, "gap_type": "direct", "valence_top_at": "Γ", "conduction_bottom_at": "Γ", "least_direct_gap_eV": 2.72}, "ground_state": {"method": "r²SCAN+rVV10", "program": "our DFT code", "energy_above_hull_meV_per_atom": 0, "band_gap_eV": 2.24, "magnetic_order_without_4f_moments": "none"}, "notes_on_the_results": {"notes": ["The conduction bands are as low at the zone-boundary point k = (0.5, 0.5, −0.5), to within 0.01 eV."]}, "run_times": {"this_property": ["Our DFT code, HSE06 single point with band energies (8 atoms, 48 k-points, bands at 3 k-points): 98 s on 16 vCPUs (Intel Xeon)."]}}